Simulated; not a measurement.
{"formula": "Li2Se", "space_group": "Fm-3m", "property": "relaxed structure and ground state", "method": {"name": "optB86b-vdW", "program": "VASP 6.6.1", "in_general": "The crystal is relaxed with density functional theory in VASP, a plane-wave PAW code, using optB86b-vdW, a nonlocal van der Waals functional, with spin. DFT starts from a learned potential's guess (PET-MAD or PET-OMat) where that lies near the starting structure, and from the starting structure too where the guess goes far. A few collinear magnetic orders are tried wherever a moment survives, and the relaxation keeps the starting symmetry unless such an order lowers it. All this is at 0 K, for perfectly ordered crystals, without zero-point energy, spin–orbit coupling or a Hubbard U. VASP gives the energies, forces and stresses, and our own optimiser moves the atoms and the cell, with the stress corrected for the finite cutoff."}, "values": {"volume_Å3_per_atom": 17.85, "density_g_per_cm3": 2.88, "formation_energy_eV_per_atom": -1.297, "band_gap_eV": 2.97, "least_direct_gap_eV": 3.43, "magnetic_order": "none"}, "structure": {"cell": {"a": 5.983}, "sites": [["Li", "8c", 0.25, 0.25, 0.25], ["Se", "4a", 0, 0, 0]], "relaxed_in": "optB86b-vdW", "starting_structure": "a measured one from the Crystallography Open Database", "before_relaxation": {"space_group": "Fm-3m", "cell": {"a": 6.005}, "sites": [["Li", "8c", 0.25, 0.25, 0.25], ["Se", "4a", 0, 0, 0]]}}, "measured": ["Measured at an unlisted temperature: a = 6.005 Å (Zintl et al., Zeitschrift für Elektrochemie und angewandte physikalische Chemie 40, 588, 1934; COD 1011373). Cells that old were often given in kX units, and so may be 0.2% too short. The relaxed volume is 1.1% smaller."], "notes_on_the_results": {"notes": ["Relaxed Li₂Se: space group Fm-3m, 3 atoms in the primitive cell, 17.85 Å³ per atom, 2.88 g/cm³", "Neighbours: Li has 4 Se at 2.59 Å [LiSe₄ tetrahedron]. Se has 8 Li at 2.59 Å [SeLi₈ cube]. The shortest Li–Li distance is 2.99 Å.", "Formation energy: −1.297 eV per atom, from bcc Li (space group Im-3m) and trigonal Se (space group P3_121).", "Magnetism: no moments survive from a start with parallel spins.", "Band gap (optB86b-vdW): 2.97 eV, indirect, from Γ to X. The least direct gap is 3.43 eV, at Γ."]}, "run_times": {"this_calculation": ["VASP, optB86b-vdW single point, 2 runs (3 atoms): 8 s (5×5×5 k-mesh, spin-polarised, light settings) and 10 s (7×7×7 k-mesh) on 16 vCPUs.", "The learned potential PET-OMat, finite-difference Hessian to precondition DFT's relaxation (3 atoms): 12 s on 4 vCPUs (AMD EPYC).", "VASP, optB86b-vdW relaxation (3 atoms, 5×5×5 k-mesh, 3 steps): 17 s on 16 vCPUs (AMD EPYC).", "VASP, optB86b-vdW single point with band energies (3 atoms, 6×6×6 k-mesh, bands at 52 k-points): 13 s on 16 vCPUs (AMD EPYC).", "Together these used 14 vCPU-minutes."]}}